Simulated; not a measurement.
{"formula": "Sc2Co5GeB2", "space_group": "P4/mbm", "property": "relaxed structure and formation energy", "method": {"name": "r²SCAN", "program": "dft", "known_error": "On magnetic metals in our tests, it missed measured formation enthalpies by 0.08 eV per atom and volumes by 2% on average. Its competing phases and elements may have used any of our builds. Put on one zero, their energies agreed within 0.13 meV per atom in nine of ten, but about one magnetic run in fifty ended in another state."}, "notes": ["A learned potential took the relaxation's first steps, and DFT finished it. No distortion of lower symmetry was looked for, except any that an order of spins or orbitals brings, so the crystal may be unstable against one.", "The hull is built from a list of measured and predicted phases of these elements, in the same method. Most of those were relaxed by a learned potential and then loosely by DFT, which in a few left the potential's cell as it was.", "In our tests the cohesive energies of 22 transition metals missed by 0.4 eV per atom on average, and a compound carries its elements' errors in proportion.", "The states at the Fermi level are averaged over about 0.1 eV.", "A label such as Co1 counts that element's sites, in the structure's order.", "Our list of phases has no other structure of this formula, so none was compared.", "r²SCAN puts the magnetic metals Cr, Fe and Co too low in energy beside many of their compounds, so one that has been made can seem unstable, most of all where that element is among its competing phases. In our tests, the formation energies of CoSb, Co₂P, Zr₂Co, HfCo₂, FeGe, FeSi and Cr₃Si lay about 0.1 to 0.2 eV per atom above measured ones, but those of Pt's alloys with Cr or Fe (CrPt₃, FePt, FePt₃ and Fe₃Pt) lay about as far below."], "caution": "Some of these results are doubtful; see the notes after them.", "values": {"formation_energy_eV_per_atom": -0.465, "energy_above_hull_meV_per_atom": 22, "cohesive_energy_eV_per_atom": 5.26, "band_gap_eV": 0.0, "states_at_fermi_level_per_eV_per_atom": 0.26, "unenhanced_sommerfeld_coefficient_mJ_per_K2_per_mol_of_atoms": 0.6, "density_g_per_cm3": 7.21, "volume_Å3_per_atom": 11.03, "magnetic_order": "ferromagnetic", "kind_of_order_is_decided_in_this_method": true, "net_moment_μB_per_formula_unit": 1.07, "dimensions_of_bonding": 3, "is_polar": false, "nearest_neighbours_Å": {"Co–B": 2.06, "Co–Ge": 2.48, "Sc–B": 2.5}, "neighbours": {"Sc": "3 B (1 at 2.50 and 2 at 2.62 Å), 10 Co (2 at 2.61, 4 at 2.68 and 4 at 2.73 Å), 2 Sc at 2.93 Å and 2 Ge at 3.20 Å", "Co1": "4 B at 2.08 Å, 4 Co at 2.50 Å and 4 Sc at 2.61 Å", "Co2": "2 B at 2.06 Å (91° apart), 2 Ge at 2.48 Å, 2 Co at 2.50 and 2.58 Å and 4 Sc (2 at 2.68 and 2 at 2.73 Å)", "Ge": "8 Co at 2.48 Å, 2 Ge at 2.93 Å and 4 Sc at 3.20 Å", "B": "6 Co (4 at 2.06 and 2 at 2.08 Å) and 3 Sc (1 at 2.50 and 2 at 2.62 Å)"}, "lowest_mixture_of_other_formulas": [{"formula": "ScCo2B2", "space_group": "I4/mmm", "share_of_atoms": 0.5, "formation_energy_eV_per_atom": -0.562, "structure_is_by_analogy": true}, {"formula": "ScCoGe", "space_group": "Pnma", "share_of_atoms": 0.3, "formation_energy_eV_per_atom": -0.686, "structure_is_from": "the Materials Project"}, {"formula": "Co", "share_of_atoms": 0.2}], "energy_above_that_mixture_meV_per_atom": 22}, "structure": {"cell": {"a": 8.676, "c": 2.931}, "sites": [["Sc", "4g", 0.1759, 0.6759, 0], ["Co", "2c", 0, 0.5, 0.5], ["Co", "8j", 0.069, 0.2204, 0.5], ["Ge", "2a", 0, 0, 0], ["B", "4g", 0.3795, 0.8795, 0]], "relaxed_in": "r²SCAN", "before_relaxation": {"source": "a calculated one from the Alexandria database", "space_group": "P4/mbm", "cell": {"a": 8.662, "c": 3}, "sites": [["Sc", "4g", 0.1757, 0.6757, 0], ["Co", "2c", 0, 0.5, 0.5], ["Co", "8j", 0.0695, 0.2207, 0.5], ["Ge", "2a", 0, 0, 0], ["B", "4g", 0.3805, 0.8805, 0]]}}, "notes_on_the_results": {"notes": ["The formation energy is relative to hcp Sc (ferromagnetic in r²SCAN, unlike the real metal; the moments lower that metal by about 40 meV per Sc atom), ferromagnetic fcc Co (lower in r²SCAN than its usual form), diamond Ge and α-rhombohedral B.", "The relaxed crystal is itself among the listed phases, one from Alexandria.", "DFT often gives a metal weak moments that the real one lacks, so this one's may not be real.", "Its electrons could fill whole bands, but these overlap the next by at least 1.46 eV."]}, "run_times": {"relaxation_and_ground_state": ["The learned potential PET-OMat, first guess at the structure, which DFT may not use (20 atoms): 8 s on 4 vCPUs (Intel Xeon).", "r²SCAN single point, 2 runs (20 atoms): 10 s (224 k-points, light settings) and 30 s (40 k-points, spin-polarised) on 4 vCPUs.", "r²SCAN single point, 13 runs (spin-polarised): from 10 s (20 atoms, 224 k-points, light settings) to 76 s (40 atoms, 112 k-points, light settings) on 16 vCPUs, summing to 5.8 min.", "r²SCAN relaxation, 4 runs (20 atoms, spin-polarised): from 22 s (162 k-points, 5 steps) to 50 s (384 k-points, 5 steps) on 16 vCPUs (AMD EPYC), summing to 2.1 min.", "r²SCAN single point, 5 runs (40 atoms, spin-polarised, light settings): from 88 s (128 k-points) to 3.1 min (160 k-points) on 16 vCPUs, summing to 11 min.", "r²SCAN single point with band energies, 3 runs (20 atoms, 384 k-points, spin-polarised): from 34 s (bands at 6 k-points) to 46 s (bands at 27 k-points) on 16 vCPUs, summing to 1.9 min.", "Together these used 5.6 vCPU-hours."]}}